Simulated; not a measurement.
{"series": "One layer on MoSe₂, parallel, on a common lattice", "what_changes": "the upper layer", "about": "These values are gathered from the members' own records, and the series may have further members that aren't given here. A pair of members is compared in the methods that have both. The methods disagree on it if two put it in opposite orders, each by more than any stated margin, and it's otherwise too close to tell if one is within that margin. Signs are counted likewise. A percentage is null where the mean size is within the margin. Agreement between methods doesn't show that they're right.", "quantities": [{"quantity": "the size of the change in the potential's step between the two hollow stackings, in mV", "methods_and_checks": ["Plane-wave PAW DFT in VASP, for free-standing layers with static nuclei, each in its method's own structure. Any values in HSE06 or the RPA are instead single points on the r²SCAN+rVV10 structures. Each layer's type of structure is assumed, and it may never have been made in that form. r²SCAN+rVV10's steps are 10% off measured ones in bilayers and 20% in thicker stacks, for BN and dichalcogenides. It puts MoS₂'s above those of WS₂, MoSe₂ and WSe₂, where the one study of all four puts it lowest. Barriers, binding energies and gaps weren't checked against measurements, and the one wall's width that was is 51% too large. "], "members": [{"member": "H-MoSTe (S–Mo–Te from the bottom)", "r²SCAN+rVV10": 133.9, "LDA": 197.3, "HSE06-D3(BJ)": 126.7}, {"member": "H-MoSTe (Te–Mo–S from the bottom)", "r²SCAN+rVV10": 71.9, "LDA": 98.8, "HSE06-D3(BJ)": 69.7}, {"member": "H-WSTe (S–W–Te from the bottom)", "r²SCAN+rVV10": 129.1, "LDA": 187.8, "HSE06-D3(BJ)": 120.6}, {"member": "H-WSTe (Te–W–S from the bottom)", "r²SCAN+rVV10": 70.4, "LDA": 98.7, "HSE06-D3(BJ)": 68.3}, {"member": "MoSSe (Se–Mo–S from the bottom)", "r²SCAN+rVV10": 84.7, "LDA": 120.5, "HSE06-D3(BJ)": 80.9}, {"member": "MoSSe (S–Mo–Se from the bottom)", "r²SCAN+rVV10": 116.3, "LDA": 174.2, "HSE06-D3(BJ)": 109.2}, {"member": "MoSe₂", "r²SCAN+rVV10": 96.3, "LDA": 139.3, "HSE06-D3(BJ)": 92.7}, {"member": "WSSe (Se–W–S from the bottom)", "r²SCAN+rVV10": 82.4, "LDA": 117.4, "HSE06-D3(BJ)": 78.2}, {"member": "WSSe (S–W–Se from the bottom)", "r²SCAN+rVV10": 112.4, "LDA": 166.2, "HSE06-D3(BJ)": 104.3}], "agreement": {"margin": 1.0, "all methods": {"on_each_member's_sign": {"agree": 9, "disagree": 0}, "on_each_pair's_order": {"agree": 35, "disagree": 0, "too_close_to_tell": 1}}, "LDA against r²SCAN+rVV10": {"on_each_member's_sign": {"agree": 9, "disagree": 0}, "on_each_pair's_order": {"agree": 35, "disagree": 0, "too_close_to_tell": 1}, "mean_difference": 44.8, "mean_absolute_difference_as_percent_of_the_mean_size": 44.9, "mean_absolute_difference_in_changes_between_members_as_percent_of_their_mean_size": 57.8}, "HSE06-D3(BJ) against r²SCAN+rVV10": {"on_each_member's_sign": {"agree": 9, "disagree": 0}, "on_each_pair's_order": {"agree": 36, "disagree": 0}, "mean_difference": -5.2, "mean_absolute_difference_as_percent_of_the_mean_size": 5.2, "mean_absolute_difference_in_changes_between_members_as_percent_of_their_mean_size": 10.3}}}, {"quantity": "the barrier to sliding out of the lower hollow, in meV per cell"}, {"quantity": "the binding energy, in meV/Å²"}, {"quantity": "the spacing in the lower hollow, in Å", "methods_and_checks": ["Plane-wave PAW DFT in VASP, for free-standing layers with static nuclei, each in its method's own structure. Any values in HSE06 or the RPA are instead single points on the r²SCAN+rVV10 structures. Each layer's type of structure is assumed, and it may never have been made in that form. r²SCAN+rVV10's steps are 10% off measured ones in bilayers and 20% in thicker stacks, for BN and dichalcogenides. It puts MoS₂'s above those of WS₂, MoSe₂ and WSe₂, where the one study of all four puts it lowest. Barriers, binding energies and gaps weren't checked against measurements, and the one wall's width that was is 51% too large. "], "members": [{"member": "H-MoSTe (S–Mo–Te from the bottom)", "r²SCAN+rVV10": 3.093, "LDA": 2.858}, {"member": "H-MoSTe (Te–Mo–S from the bottom)", "r²SCAN+rVV10": 3.454, "LDA": 3.222}, {"member": "H-WSTe (S–W–Te from the bottom)", "r²SCAN+rVV10": 3.12, "LDA": 2.896}, {"member": "H-WSTe (Te–W–S from the bottom)", "r²SCAN+rVV10": 3.448, "LDA": 3.217}, {"member": "MoSSe (Se–Mo–S from the bottom)", "r²SCAN+rVV10": 3.282, "LDA": 3.066}, {"member": "MoSSe (S–Mo–Se from the bottom)", "r²SCAN+rVV10": 3.142, "LDA": 2.904}, {"member": "MoSe₂", "r²SCAN+rVV10": 3.256, "LDA": 3.037}, {"member": "WSSe (Se–W–S from the bottom)", "r²SCAN+rVV10": 3.299, "LDA": 3.083}, {"member": "WSSe (S–W–Se from the bottom)", "r²SCAN+rVV10": 3.167, "LDA": 2.941}], "agreement": {"margin": 0.005, "all methods": {"on_each_member's_sign": {"agree": 9, "disagree": 0}, "on_each_pair's_order": {"agree": 35, "disagree": 0, "too_close_to_tell": 1}}, "LDA against r²SCAN+rVV10": {"on_each_member's_sign": {"agree": 9, "disagree": 0}, "on_each_pair's_order": {"agree": 35, "disagree": 0, "too_close_to_tell": 1}, "mean_difference": -0.226, "mean_absolute_difference_as_percent_of_the_mean_size": 7.0, "mean_absolute_difference_in_changes_between_members_as_percent_of_their_mean_size": 6.2}}}, {"quantity": "the gap in the hollow that is lower in r²SCAN+rVV10, in eV", "methods_and_checks": ["Plane-wave PAW DFT in VASP, for free-standing layers with static nuclei, each in its method's own structure. Any values in HSE06 or the RPA are instead single points on the r²SCAN+rVV10 structures. Each layer's type of structure is assumed, and it may never have been made in that form. r²SCAN+rVV10's steps are 10% off measured ones in bilayers and 20% in thicker stacks, for BN and dichalcogenides. It puts MoS₂'s above those of WS₂, MoSe₂ and WSe₂, where the one study of all four puts it lowest. Barriers, binding energies and gaps weren't checked against measurements, and the one wall's width that was is 51% too large. "], "members": [{"member": "H-MoSTe (S–Mo–Te from the bottom)", "r²SCAN+rVV10": 0.549, "LDA": 0.278, "HSE06": 0.881}, {"member": "H-MoSTe (Te–Mo–S from the bottom)", "r²SCAN+rVV10": 0.65, "LDA": 0.909, "HSE06": 0.981}, {"member": "H-WSTe (S–W–Te from the bottom)", "r²SCAN+rVV10": 0.794, "LDA": 0.5, "HSE06": 1.143}, {"member": "H-WSTe (Te–W–S from the bottom)", "r²SCAN+rVV10": 0.542, "LDA": 0.828, "HSE06": 0.862}, {"member": "MoSSe (Se–Mo–S from the bottom)", "r²SCAN+rVV10": 1.301, "LDA": 1.179, "HSE06": 1.692}, {"member": "MoSSe (S–Mo–Se from the bottom)", "r²SCAN+rVV10": 0.842, "LDA": 0.829, "HSE06": 1.192}, {"member": "MoSe₂", "r²SCAN+rVV10": 1.352, "LDA": 1.111, "HSE06": 1.753}, {"member": "WSSe (Se–W–S from the bottom)", "r²SCAN+rVV10": 1.342, "LDA": 1.199, "HSE06": 1.751}, {"member": "WSSe (S–W–Se from the bottom)", "r²SCAN+rVV10": 1.122, "LDA": 1.042, "HSE06": 1.487}]}]}